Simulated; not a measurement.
{"material": "amorphous Nb₀.₆Hf₀.₄O₂.₃ on GaN", "family": "amorphous insulators on GaN and silicon carbide", "design": {"channel": "GaN", "host": "Nb", "guest": "Hf", "share": 0.4, "nitrogen": 0}, "what": "one periodic stack of amorphous Nb₀.₆Hf₀.₄O₂.₃ and GaN(0001), with two interfaces", "formula": "Ga120Hf12Nb18H18N120O78", "method": "Quenched from the melt with the learned potential PET-MAD, and partly relaxed in r²SCAN with the channel's inner planes held. The barriers use this stack's line-up, HSE06 edges for the channel, and dielectric-dependent PBE0 edges for the vibrating glass. The channel is two mirrored halves, whose backs are capped with hydrogen and face each other across a gap.", "check_against_measurements": {"summary": "Barriers for holes were compared with 18 photoemission values from three groups, mostly of simple oxides on GaN. A change of insulator within one group's values was 0.63 eV off, against 1.03 eV for predicting no change, but among the metal oxides alone it was hardly better than predicting no change. Barriers for electrons failed the same check (1.6 eV off, no better than no change), and oxynitrides, the interface's own dipole and the other properties are unchecked.", "properties": {"barrier for holes": {"bar": "missed, with an error in a change of 0.63 eV, where 0.5 was allowed and predicting no change gives 1.03", "least_change_taken_as_resolved": "0.65 eV"}}, "failed": {"barrier for electrons": "an error in a change of 1.63 eV, against a bar of 0.50 and 1.60 for predicting no change"}}, "known_limit": "Against 12 measured cases on GaN and SiC, ten of this method's conduction edges were within about 0.8 eV, as often high as low. MgO's was about 3 eV too low, and that of an oxide of Al and Ti 1.5 eV too high. So a change in the barrier for electrons between insulators was no better than predicting none.", "caveats": ["By our own rule, a cell is partly crystallised if its cations' strongest Bragg peak is over half a perfect crystal's. Glassy ones have 0.15 to 0.4 of it, and some lie between.", "The hybrid's gaps of these glasses can miss those of real films by about 2 eV either way. Silica's is 9.9 eV against a measured 8.9 (Afanas'ev and Stesmans, 2000), and MgO's barriers on GaN are 2.3 eV for holes and 0.1 for electrons, against a measured 1.2 and 2.8 (Supardan and colleagues, 2019)."], "quench_ps": 13.8, "partly_crystallised": false, "strongest_bragg_peak_of_the_cations": 0.332, "barriers_ev": {"electrons": 1.02, "holes": 1.035}, "r2scan_gap_at_one_k_point_ev": 2.335, "largest_force_left_ev_angstrom": 0.072, "structure_from_learned_potential": {"lattice_angstrom": [[9.567, 5.524, 0.0], [-9.567, 5.524, 0.0], [0.0, 0.0, 44.495]], "sites_fractional": [["Ga", 0.9987, 0.5018, 0.6305], ["Ga", 0.1636, 0.8341, 0.6287], ["Ga", 0.999, 0.004, 0.6296], ["Ga", 0.1623, 0.3358, 0.6304], ["Ga", 0.3289, 0.669, 0.6319], ["Ga", 0.3274, 0.1678, 0.632], ["Ga", 0.4992, 0.5013, 0.6316], ["Ga", 0.6607, 0.8344, 0.6301], ["Ga", 0.4958, 0.9978, 0.6314], ["Ga", 0.6575, 0.3294, 0.6309], ["Ga", 0.831, 0.6693, 0.6283], ["Ga", 0.8312, 0.1701, 0.6302], ["N", 0.164, 0.667, 0.6153], ["N", 0.3315, 0.0031, 0.6171], ["N", 0.1642, 0.1698, 0.616], ["N", 0.3316, 0.5029, 0.6176], ["N", 0.4953, 0.8321, 0.616], ["N", 0.4935, 0.3322, 0.6159], ["N", 0.6629, 0.6686, 0.6157], ["N", 0.8296, 0.0016, 0.6165], ["N", 0.6624, 0.1651, 0.616], ["N", 0.8282, 0.4986, 0.6174], ["N", 0.9986, 0.837, 0.615], ["N", 0.9963, 0.3355, 0.6153], ["Ga", 0.1667, 0.6662, 0.572], ["Ga", 0.3339, 0.0012, 0.5727], ["Ga", 0.167, 0.1673, 0.5723], ["Ga", 0.3334, 0.5006, 0.5731], ["Ga", 0.4992, 0.8331, 0.5723], ["Ga", 0.4989, 0.333, 0.5726], ["Ga", 0.6654, 0.6666, 0.5721], ["Ga", 0.8328, 0.0003, 0.5724], ["Ga", 0.6661, 0.1664, 0.5725], ["Ga", 0.8326, 0.4991, 0.5727], ["Ga", 0.0002, 0.8341, 0.5716], ["Ga", 0.9995, 0.3335, 0.572], ["N", 0.0, 0.5, 0.5578], ["N", 0.1667, 0.8333, 0.5578], ["N", 0.0, 0.0, 0.5578], ["N", 0.1667, 0.3333, 0.5578], ["N", 0.3333, 0.6667, 0.5578], ["N", 0.3333, 0.1667, 0.5578], ["N", 0.5, 0.5, 0.5578], ["N", 0.6667, 0.8333, 0.5578], ["N", 0.5, 0.0, 0.5578], ["N", 0.6667, 0.3333, 0.5578], ["N", 0.8333, 0.6667, 0.5578], ["N", 0.8333, 0.1667, 0.5578], ["Ga", 0.0, 0.5, 0.5138], ["Ga", 0.1667, 0.8333, 0.5138], ["Ga", 0.0, 0.0, 0.5138], ["Ga", 0.1667, 0.3333, 0.5138], ["Ga", 0.3333, 0.6667, 0.5138], ["Ga", 0.3333, 0.1667, 0.5138], ["Ga", 0.5, 0.5, 0.5138], ["Ga", 0.6667, 0.8333, 0.5138], ["Ga", 0.5, 0.0, 0.5138], ["Ga", 0.6667, 0.3333, 0.5138], ["Ga", 0.8333, 0.6667, 0.5138], ["Ga", 0.8333, 0.1667, 0.5138], ["N", 0.1667, 0.6667, 0.4995], ["N", 0.3333, 1.0, 0.4995], ["N", 0.1667, 0.1667, 0.4995], ["N", 0.3333, 0.5, 0.4995], ["N", 0.5, 0.8333, 0.4995], ["N", 0.5, 0.3333, 0.4995], ["N", 0.6667, 0.6667, 0.4995], ["N", 0.8333, 1.0, 0.4995], ["N", 0.6667, 0.1667, 0.4995], ["N", 0.8333, 0.5, 0.4995], ["N", 0.0, 0.8333, 0.4995], ["N", 1.0, 0.3333, 0.4995], ["Ga", 0.1667, 0.6667, 0.4555], ["Ga", 0.3333, 1.0, 0.4555], ["Ga", 0.1667, 0.1667, 0.4555], ["Ga", 0.3333, 0.5, 0.4555], ["Ga", 0.5, 0.8333, 0.4555], ["Ga", 0.5, 0.3333, 0.4555], ["Ga", 0.6667, 0.6667, 0.4555], ["Ga", 0.8333, 1.0, 0.4555], ["Ga", 0.6667, 0.1667, 0.4555], ["Ga", 0.8333, 0.5, 0.4555], ["Ga", 0.0, 0.8333, 0.4555], ["Ga", 1.0, 0.3333, 0.4555], ["N", 0.0, 0.5, 0.4411], ["N", 0.1667, 0.8333, 0.4411], ["N", 0.0, 0.0, 0.4411], ["N", 0.1667, 0.3333, 0.4411], ["N", 0.3333, 0.6667, 0.4411], ["N", 0.3333, 0.1667, 0.4411], ["N", 0.5, 0.5, 0.4411], ["N", 0.6667, 0.8333, 0.4411], ["N", 0.5, 0.0, 0.4411], ["N", 0.6667, 0.3333, 0.4411], ["N", 0.8333, 0.6667, 0.4411], ["N", 0.8333, 0.1667, 0.4411], ["Ga", 0.0, 0.5, 0.3971], ["Ga", 0.1667, 0.8333, 0.3971], ["Ga", 0.0, 0.0, 0.3971], ["Ga", 0.1667, 0.3333, 0.3971], ["Ga", 0.3333, 0.6667, 0.3971], ["Ga", 0.3333, 0.1667, 0.3971], ["Ga", 0.5, 0.5, 0.3971], ["Ga", 0.6667, 0.8333, 0.3971], ["Ga", 0.5, 0.0, 0.3971], ["Ga", 0.6667, 0.3333, 0.3971], ["Ga", 0.8333, 0.6667, 0.3971], ["Ga", 0.8333, 0.1667, 0.3971], ["N", 0.1667, 0.6667, 0.3827], ["N", 0.3333, 1.0, 0.3827], ["N", 0.1667, 0.1667, 0.3827], ["N", 0.3333, 0.5, 0.3827], ["N", 0.5, 0.8333, 0.3827], ["N", 0.5, 0.3333, 0.3827], ["N", 0.6667, 0.6667, 0.3827], ["N", 0.8333, 1.0, 0.3827], ["N", 0.6667, 0.1667, 0.3827], ["N", 0.8333, 0.5, 0.3827], ["N", 0.0, 0.8333, 0.3827], ["N", 1.0, 0.3333, 0.3827], ["H", 0.3333, 1.0, 0.3598], ["H", 0.1667, 0.1667, 0.3598], ["H", 0.3333, 0.5, 0.3598], ["H", 0.5, 0.8333, 0.3598], ["H", 0.6667, 0.6667, 0.3598], ["H", 0.6667, 0.1667, 0.3598], ["H", 0.8333, 0.5, 0.3598], ["H", 0.0, 0.8333, 0.3598], ["H", 1.0, 0.3333, 0.3598], ["Ga", 0.9987, 0.5027, 0.9991], ["Ga", 0.1687, 0.8364, 0.0038], ["Ga", 0.0055, 0.0045, 0.0008], ["Ga", 0.1642, 0.3395, 0.0011], ["Ga", 0.3321, 0.6709, 0.0001], ["Ga", 0.3321, 0.1752, 0.9979], ["Ga", 0.4972, 0.5074, 0.0001], ["Ga", 0.6707, 0.8394, 0.9988], ["Ga", 0.4999, 0.0109, 0.9992], ["Ga", 0.667, 0.3409, 0.0012], ["Ga", 0.8353, 0.6719, 0.0], ["Ga", 0.8337, 0.1701, 0.0028], ["N", 0.1654, 0.6666, 0.0149], ["N", 0.3331, 0.0096, 0.0143], ["N", 0.1682, 0.1728, 0.0145], ["N", 0.332, 0.5045, 0.015], ["N", 0.5025, 0.8425, 0.0128], ["N", 0.4974, 0.3386, 0.0139], ["N", 0.6674, 0.6709, 0.0136], ["N", 0.837, 0.0017, 0.0146], ["N", 0.6668, 0.1741, 0.0148], ["N", 0.8347, 0.5061, 0.0143], ["N", 0.9999, 0.8365, 0.0156], ["N", 0.9974, 0.3382, 0.0152], ["Ga", 0.1663, 0.6655, 0.0586], ["Ga", 0.3341, 0.0024, 0.0583], ["Ga", 0.1675, 0.1674, 0.0583], ["Ga", 0.3334, 0.5004, 0.0585], ["Ga", 0.5007, 0.8349, 0.0575], ["Ga", 0.4989, 0.3336, 0.058], ["Ga", 0.667, 0.6672, 0.058], ["Ga", 0.8339, 0.9994, 0.0585], ["Ga", 0.6662, 0.1674, 0.0586], ["Ga", 0.834, 0.501, 0.0583], ["Ga", 0.9995, 0.8336, 0.059], ["Ga", 1.0, 0.3344, 0.0587], ["N", 0.0, 0.5, 0.0728], ["N", 0.1667, 0.8333, 0.0728], ["N", 0.0, 0.0, 0.0728], ["N", 0.1667, 0.3333, 0.0728], ["N", 0.3333, 0.6667, 0.0728], ["N", 0.3333, 0.1667, 0.0728], ["N", 0.5, 0.5, 0.0728], ["N", 0.6667, 0.8333, 0.0728], ["N", 0.5, 0.0, 0.0728], ["N", 0.6667, 0.3333, 0.0728], ["N", 0.8333, 0.6667, 0.0728], ["N", 0.8333, 0.1667, 0.0728], ["Ga", 0.0, 0.5, 0.1167], ["Ga", 0.1667, 0.8333, 0.1167], ["Ga", 0.0, 0.0, 0.1167], ["Ga", 0.1667, 0.3333, 0.1167], ["Ga", 0.3333, 0.6667, 0.1167], ["Ga", 0.3333, 0.1667, 0.1167], ["Ga", 0.5, 0.5, 0.1167], ["Ga", 0.6667, 0.8333, 0.1167], ["Ga", 0.5, 0.0, 0.1167], ["Ga", 0.6667, 0.3333, 0.1167], ["Ga", 0.8333, 0.6667, 0.1167], ["Ga", 0.8333, 0.1667, 0.1167], ["N", 0.1667, 0.6667, 0.1311], ["N", 0.3333, 1.0, 0.1311], ["N", 0.1667, 0.1667, 0.1311], ["N", 0.3333, 0.5, 0.1311], ["N", 0.5, 0.8333, 0.1311], ["N", 0.5, 0.3333, 0.1311], ["N", 0.6667, 0.6667, 0.1311], ["N", 0.8333, 1.0, 0.1311], ["N", 0.6667, 0.1667, 0.1311], ["N", 0.8333, 0.5, 0.1311], ["N", 0.0, 0.8333, 0.1311], ["N", 1.0, 0.3333, 0.1311], ["Ga", 0.1667, 0.6667, 0.1751], ["Ga", 0.3333, 1.0, 0.1751], ["Ga", 0.1667, 0.1667, 0.1751], ["Ga", 0.3333, 0.5, 0.1751], ["Ga", 0.5, 0.8333, 0.1751], ["Ga", 0.5, 0.3333, 0.1751], ["Ga", 0.6667, 0.6667, 0.1751], ["Ga", 0.8333, 1.0, 0.1751], ["Ga", 0.6667, 0.1667, 0.1751], ["Ga", 0.8333, 0.5, 0.1751], ["Ga", 0.0, 0.8333, 0.1751], ["Ga", 1.0, 0.3333, 0.1751], ["N", 0.0, 0.5, 0.1895], ["N", 0.1667, 0.8333, 0.1895], ["N", 0.0, 0.0, 0.1895], ["N", 0.1667, 0.3333, 0.1895], ["N", 0.3333, 0.6667, 0.1895], ["N", 0.3333, 0.1667, 0.1895], ["N", 0.5, 0.5, 0.1895], ["N", 0.6667, 0.8333, 0.1895], ["N", 0.5, 0.0, 0.1895], ["N", 0.6667, 0.3333, 0.1895], ["N", 0.8333, 0.6667, 0.1895], ["N", 0.8333, 0.1667, 0.1895], ["Ga", 0.0, 0.5, 0.2335], ["Ga", 0.1667, 0.8333, 0.2335], ["Ga", 0.0, 0.0, 0.2335], ["Ga", 0.1667, 0.3333, 0.2335], ["Ga", 0.3333, 0.6667, 0.2335], ["Ga", 0.3333, 0.1667, 0.2335], ["Ga", 0.5, 0.5, 0.2335], ["Ga", 0.6667, 0.8333, 0.2335], ["Ga", 0.5, 0.0, 0.2335], ["Ga", 0.6667, 0.3333, 0.2335], ["Ga", 0.8333, 0.6667, 0.2335], ["Ga", 0.8333, 0.1667, 0.2335], ["N", 0.1667, 0.6667, 0.2479], ["N", 0.3333, 1.0, 0.2479], ["N", 0.1667, 0.1667, 0.2479], ["N", 0.3333, 0.5, 0.2479], ["N", 0.5, 0.8333, 0.2479], ["N", 0.5, 0.3333, 0.2479], ["N", 0.6667, 0.6667, 0.2479], ["N", 0.8333, 1.0, 0.2479], ["N", 0.6667, 0.1667, 0.2479], ["N", 0.8333, 0.5, 0.2479], ["N", 0.0, 0.8333, 0.2479], ["N", 1.0, 0.3333, 0.2479], ["H", 0.3333, 1.0, 0.2708], ["H", 0.1667, 0.1667, 0.2708], ["H", 0.3333, 0.5, 0.2708], ["H", 0.5, 0.8333, 0.2708], ["H", 0.6667, 0.6667, 0.2708], ["H", 0.6667, 0.1667, 0.2708], ["H", 0.8333, 0.5, 0.2708], ["H", 0.0, 0.8333, 0.2708], ["H", 1.0, 0.3333, 0.2708], ["O", 0.7996, 0.1263, 0.9629], ["O", 0.8405, 0.707, 0.669], ["O", 0.0133, 0.1108, 0.7991], ["O", 0.4434, 0.6574, 0.728], ["O", 0.0223, 0.563, 0.7861], ["O", 0.0857, 0.4631, 0.8952], ["O", 0.3357, 0.661, 0.9594], ["Nb", 0.5467, 0.2719, 0.7661], ["Hf", 0.6447, 0.4032, 0.8704], ["O", 0.3253, 0.6933, 0.6733], ["Nb", 0.0751, 0.302, 0.8023], ["O", 0.3082, 0.6195, 0.834], ["Nb", 0.9104, 0.4347, 0.7582], ["O", 0.0497, 0.0074, 0.959], ["O", 0.4355, 0.2902, 0.7968], ["O", 0.6134, 0.2879, 0.671], ["O", 0.2337, 0.0342, 0.7334], ["O", 0.5323, 0.5838, 0.7885], ["O", 0.726, 0.7145, 0.7238], ["O", 0.812, 0.7829, 0.7867], ["O", 0.7189, 0.3207, 0.7791], ["Hf", 0.6502, 0.1521, 0.6979], ["O", 0.0492, 0.8388, 0.7721], ["Nb", 0.6654, 0.6671, 0.8188], ["O", 0.6584, 0.3859, 0.9608], ["O", 0.8724, 0.71, 0.9583], ["O", 0.7147, 0.5465, 0.8371], ["O", 0.0549, 0.7843, 0.8332], ["Nb", 0.8205, 0.8346, 0.6906], ["O", 0.9319, 0.294, 0.7779], ["Nb", 0.3148, 0.2048, 0.8324], ["O", 0.4534, 0.3433, 0.8552], ["O", 0.8227, 0.3033, 0.7211], ["O", 0.7093, 0.1328, 0.9055], ["O", 0.5352, 0.2081, 0.7238], ["O", 0.149, 0.8111, 0.6696], ["O", 0.2388, 0.3234, 0.8984], ["Nb", 0.468, 0.0427, 0.9186], ["O", 0.5374, 0.4208, 0.7417], ["Hf", 0.1524, 0.6648, 0.8211], ["Hf", 0.4832, 0.6913, 0.9337], ["O", 0.8304, 0.1971, 0.6718], ["O", 0.2237, 0.0449, 0.7993], ["O", 0.0103, 0.703, 0.721], ["O", 0.0675, 0.4259, 0.8332], ["O", 0.048, 0.7099, 0.9078], ["O", 0.3347, 0.0701, 0.8536], ["O", 0.4949, 0.9792, 0.8781], ["O", 0.0949, 0.0384, 0.85], ["O", 0.2249, 0.4053, 0.7768], ["O", 0.6046, 0.9737, 0.7223], ["Nb", 0.9044, 0.9813, 0.8738], ["O", 0.3348, 0.2289, 0.9552], ["O", 0.0187, 0.9192, 0.8997], ["O", 0.3032, 0.173, 0.6739], ["Nb", 0.9804, 0.5197, 0.9164], ["O", 0.7329, 0.8817, 0.8942], ["Hf", 0.402, 0.4889, 0.7524], ["Nb", 0.0337, 0.8367, 0.9395], ["O", 0.1262, 0.3273, 0.6709], ["O", 0.0728, 0.4894, 0.7271], ["O", 0.5298, 0.8961, 0.9272], ["O", 0.2672, 0.8017, 0.7902], ["O", 0.8715, 0.1234, 0.8579], ["O", 0.2137, 0.3082, 0.836], ["O", 0.4547, 0.0751, 0.7736], ["Nb", 0.1313, 0.6822, 0.6976], ["O", 0.8374, 0.8534, 0.8408], ["O", 0.8115, 0.4399, 0.8979], ["O", 0.0158, 0.1952, 0.7213], ["O", 0.9437, 0.1015, 0.9149], ["O", 0.6649, 0.8405, 0.6729], ["Nb", 0.7482, 0.0132, 0.9301], ["O", 0.6035, 0.9511, 0.8336], ["O", 0.595, 0.4989, 0.9051], ["O", 0.9901, 0.0052, 0.6714], ["Hf", 0.4721, 0.331, 0.6975], ["O", 0.9614, 0.9203, 0.7234], ["Nb", 0.8764, 0.7349, 0.7492], ["O", 0.6788, 0.8331, 0.9565], ["Hf", 0.1678, 0.9024, 0.8703], ["O", 0.565, 0.6949, 0.8466], ["O", 0.5216, 0.2358, 0.9075], ["Hf", 0.1412, 0.1146, 0.7074], ["O", 0.6716, 0.254, 0.8484], ["Hf", 0.005, 0.9243, 0.8095], ["Nb", 0.5208, 0.375, 0.9368], ["O", 0.8134, 0.548, 0.7542], ["O", 0.1342, 0.3274, 0.9608], ["Hf", 0.1453, 0.2054, 0.9331], ["O", 0.3027, 0.8104, 0.7233], ["O", 0.4891, 0.0661, 0.9603], ["O", 0.0209, 0.5125, 0.6721], ["O", 0.2519, 0.779, 0.8605], ["Hf", 0.4447, 0.785, 0.8583], ["Nb", 0.9976, 0.3248, 0.6995], ["Nb", 0.2632, 0.9494, 0.7681], ["O", 0.495, 0.5239, 0.9574], ["Hf", 0.2244, 0.4539, 0.8675], ["O", 0.9771, 0.4926, 0.9577], ["Nb", 0.6832, 0.101, 0.8598], ["Nb", 0.4593, 0.8112, 0.7058], ["O", 0.5078, 0.9834, 0.6723], ["O", 0.2986, 0.3157, 0.721], ["O", 0.3882, 0.6362, 0.8925], ["O", 0.5163, 0.4889, 0.6718], ["O", 0.279, 0.9665, 0.9123], ["O", 0.1661, 0.8299, 0.9626]]}, "structure_after_r2scan": {"lattice_angstrom": [[9.567, 5.524, 0.0], [-9.567, 5.524, 0.0], [0.0, 0.0, 44.495]], "sites_fractional": [["Ga", 0.0, 0.4985, 0.6306], ["Ga", 0.165, 0.8308, 0.6285], ["Ga", 0.9996, 0.0002, 0.63], ["Ga", 0.1637, 0.333, 0.6305], ["Ga", 0.3305, 0.6656, 0.6318], ["Ga", 0.3281, 0.1639, 0.632], ["Ga", 0.5, 0.497, 0.6319], ["Ga", 0.6618, 0.8306, 0.6307], ["Ga", 0.4972, 0.9944, 0.6315], ["Ga", 0.6591, 0.3258, 0.631], ["Ga", 0.832, 0.6662, 0.6282], ["Ga", 0.8327, 0.1672, 0.63], ["N", 0.1656, 0.6639, 0.6154], ["N", 0.3329, 0.9999, 0.6171], ["N", 0.1647, 0.1665, 0.6163], ["N", 0.333, 0.4998, 0.6176], ["N", 0.4968, 0.8289, 0.6162], ["N", 0.4948, 0.3285, 0.6161], ["N", 0.6637, 0.6653, 0.616], ["N", 0.8304, 0.998, 0.6168], ["N", 0.6636, 0.1619, 0.6161], ["N", 0.8297, 0.4957, 0.6175], ["N", 0.0001, 0.8341, 0.6151], ["N", 0.9977, 0.3327, 0.6154], ["Ga", 0.167, 0.6659, 0.5721], ["Ga", 0.3342, 0.001, 0.5727], ["Ga", 0.167, 0.167, 0.5725], ["Ga", 0.3337, 0.5004, 0.5732], ["Ga", 0.4995, 0.8327, 0.5725], ["Ga", 0.4991, 0.3326, 0.5726], ["Ga", 0.6654, 0.6663, 0.5723], ["Ga", 0.8328, 0.9998, 0.5726], ["Ga", 0.6661, 0.1659, 0.5725], ["Ga", 0.8328, 0.4987, 0.5727], ["Ga", 0.0004, 0.834, 0.5717], ["Ga", 0.9998, 0.3333, 0.5721], ["N", 0.0, 0.5, 0.5578], ["N", 0.1667, 0.8333, 0.5578], ["N", 0.0, 0.0, 0.5578], ["N", 0.1667, 0.3333, 0.5578], ["N", 0.3333, 0.6667, 0.5578], ["N", 0.3333, 0.1667, 0.5578], ["N", 0.5, 0.5, 0.5578], ["N", 0.6667, 0.8333, 0.5578], ["N", 0.5, 0.0, 0.5578], ["N", 0.6667, 0.3333, 0.5578], ["N", 0.8333, 0.6667, 0.5578], ["N", 0.8333, 0.1667, 0.5578], ["Ga", 0.0, 0.5, 0.5138], ["Ga", 0.1667, 0.8333, 0.5138], ["Ga", 0.0, 0.0, 0.5138], ["Ga", 0.1667, 0.3333, 0.5138], ["Ga", 0.3333, 0.6667, 0.5138], ["Ga", 0.3333, 0.1667, 0.5138], ["Ga", 0.5, 0.5, 0.5138], ["Ga", 0.6667, 0.8333, 0.5138], ["Ga", 0.5, 0.0, 0.5138], ["Ga", 0.6667, 0.3333, 0.5138], ["Ga", 0.8333, 0.6667, 0.5138], ["Ga", 0.8333, 0.1667, 0.5138], ["N", 0.1667, 0.6667, 0.4995], ["N", 0.3333, 1.0, 0.4995], ["N", 0.1667, 0.1667, 0.4995], ["N", 0.3333, 0.5, 0.4995], ["N", 0.5, 0.8333, 0.4995], ["N", 0.5, 0.3333, 0.4995], ["N", 0.6667, 0.6667, 0.4995], ["N", 0.8333, 1.0, 0.4995], ["N", 0.6667, 0.1667, 0.4995], ["N", 0.8333, 0.5, 0.4995], ["N", 0.0, 0.8333, 0.4995], ["N", 1.0, 0.3333, 0.4995], ["Ga", 0.1667, 0.6667, 0.4555], ["Ga", 0.3333, 1.0, 0.4555], ["Ga", 0.1667, 0.1667, 0.4555], ["Ga", 0.3333, 0.5, 0.4555], ["Ga", 0.5, 0.8333, 0.4555], ["Ga", 0.5, 0.3333, 0.4555], ["Ga", 0.6667, 0.6667, 0.4555], ["Ga", 0.8333, 1.0, 0.4555], ["Ga", 0.6667, 0.1667, 0.4555], ["Ga", 0.8333, 0.5, 0.4555], ["Ga", 0.0, 0.8333, 0.4555], ["Ga", 1.0, 0.3333, 0.4555], ["N", 0.0, 0.5, 0.4411], ["N", 0.1667, 0.8333, 0.4411], ["N", 0.0, 0.0, 0.4411], ["N", 0.1667, 0.3333, 0.4411], ["N", 0.3333, 0.6667, 0.4411], ["N", 0.3333, 0.1667, 0.4411], ["N", 0.5, 0.5, 0.4411], ["N", 0.6667, 0.8333, 0.4411], ["N", 0.5, 0.0, 0.4411], ["N", 0.6667, 0.3333, 0.4411], ["N", 0.8333, 0.6667, 0.4411], ["N", 0.8333, 0.1667, 0.4411], ["Ga", 0.0, 0.5, 0.3971], ["Ga", 0.1667, 0.8333, 0.3971], ["Ga", 0.0, 0.0, 0.3971], ["Ga", 0.1667, 0.3333, 0.3971], ["Ga", 0.3333, 0.6667, 0.3971], ["Ga", 0.3333, 0.1667, 0.3971], ["Ga", 0.5, 0.5, 0.3971], ["Ga", 0.6667, 0.8333, 0.3971], ["Ga", 0.5, 0.0, 0.3971], ["Ga", 0.6667, 0.3333, 0.3971], ["Ga", 0.8333, 0.6667, 0.3971], ["Ga", 0.8333, 0.1667, 0.3971], ["N", 0.1667, 0.6667, 0.3827], ["N", 0.3333, 1.0, 0.3827], ["N", 0.1667, 0.1667, 0.3827], ["N", 0.3333, 0.5, 0.3827], ["N", 0.5, 0.8333, 0.3827], ["N", 0.5, 0.3333, 0.3827], ["N", 0.6667, 0.6667, 0.3827], ["N", 0.8333, 1.0, 0.3827], ["N", 0.6667, 0.1667, 0.3827], ["N", 0.8333, 0.5, 0.3827], ["N", 0.0, 0.8333, 0.3827], ["N", 1.0, 0.3333, 0.3827], ["H", 0.3333, 1.0, 0.3598], ["H", 0.1667, 0.1667, 0.3598], ["H", 0.3333, 0.5, 0.3598], ["H", 0.5, 0.8333, 0.3598], ["H", 0.6667, 0.6667, 0.3598], ["H", 0.6667, 0.1667, 0.3598], ["H", 0.8333, 0.5, 0.3598], ["H", 0.0, 0.8333, 0.3598], ["H", 1.0, 0.3333, 0.3598], ["Ga", 0.001, 0.4997, 0.9988], ["Ga", 0.171, 0.8337, 0.0035], ["Ga", 0.0079, 0.0007, 0.0004], ["Ga", 0.166, 0.3355, 0.0005], ["Ga", 0.3359, 0.6681, 0.9995], ["Ga", 0.3351, 0.1719, 0.9979], ["Ga", 0.5, 0.503, 0.9995], ["Ga", 0.6736, 0.8366, 0.999], ["Ga", 0.5026, 0.0064, 0.999], ["Ga", 0.6694, 0.3376, 0.001], ["Ga", 0.8368, 0.6687, 1.0], ["Ga", 0.8359, 0.1665, 0.0017], ["N", 0.1685, 0.664, 0.0145], ["N", 0.3363, 0.0067, 0.0141], ["N", 0.1705, 0.1694, 0.0144], ["N", 0.3345, 0.501, 0.0145], ["N", 0.5052, 0.8391, 0.013], ["N", 0.5003, 0.3359, 0.014], ["N", 0.6691, 0.6676, 0.0137], ["N", 0.8398, 0.9995, 0.0146], ["N", 0.6697, 0.1709, 0.0144], ["N", 0.8371, 0.5034, 0.0142], ["N", 0.0021, 0.8333, 0.0156], ["N", 0.9996, 0.335, 0.0147], ["Ga", 0.1668, 0.6652, 0.0584], ["Ga", 0.3345, 0.0022, 0.0582], ["Ga", 0.1676, 0.167, 0.0581], ["Ga", 0.3335, 0.5, 0.0582], ["Ga", 0.5009, 0.8344, 0.0575], ["Ga", 0.4993, 0.3334, 0.058], ["Ga", 0.667, 0.6667, 0.0579], ["Ga", 0.8342, 0.9993, 0.0583], ["Ga", 0.6668, 0.1671, 0.0583], ["Ga", 0.8344, 0.5008, 0.0581], ["Ga", 0.9996, 0.8334, 0.0589], ["Ga", 0.0001, 0.3339, 0.0584], ["N", 0.0, 0.5, 0.0728], ["N", 0.1667, 0.8333, 0.0728], ["N", 0.0, 0.0, 0.0728], ["N", 0.1667, 0.3333, 0.0728], ["N", 0.3333, 0.6667, 0.0728], ["N", 0.3333, 0.1667, 0.0728], ["N", 0.5, 0.5, 0.0728], ["N", 0.6667, 0.8333, 0.0728], ["N", 0.5, 0.0, 0.0728], ["N", 0.6667, 0.3333, 0.0728], ["N", 0.8333, 0.6667, 0.0728], ["N", 0.8333, 0.1667, 0.0728], ["Ga", 0.0, 0.5, 0.1167], ["Ga", 0.1667, 0.8333, 0.1167], ["Ga", 0.0, 0.0, 0.1167], ["Ga", 0.1667, 0.3333, 0.1167], ["Ga", 0.3333, 0.6667, 0.1167], ["Ga", 0.3333, 0.1667, 0.1167], ["Ga", 0.5, 0.5, 0.1167], ["Ga", 0.6667, 0.8333, 0.1167], ["Ga", 0.5, 0.0, 0.1167], ["Ga", 0.6667, 0.3333, 0.1167], ["Ga", 0.8333, 0.6667, 0.1167], ["Ga", 0.8333, 0.1667, 0.1167], ["N", 0.1667, 0.6667, 0.1311], ["N", 0.3333, 1.0, 0.1311], ["N", 0.1667, 0.1667, 0.1311], ["N", 0.3333, 0.5, 0.1311], ["N", 0.5, 0.8333, 0.1311], ["N", 0.5, 0.3333, 0.1311], ["N", 0.6667, 0.6667, 0.1311], ["N", 0.8333, 1.0, 0.1311], ["N", 0.6667, 0.1667, 0.1311], ["N", 0.8333, 0.5, 0.1311], ["N", 0.0, 0.8333, 0.1311], ["N", 1.0, 0.3333, 0.1311], ["Ga", 0.1667, 0.6667, 0.1751], ["Ga", 0.3333, 1.0, 0.1751], ["Ga", 0.1667, 0.1667, 0.1751], ["Ga", 0.3333, 0.5, 0.1751], ["Ga", 0.5, 0.8333, 0.1751], ["Ga", 0.5, 0.3333, 0.1751], ["Ga", 0.6667, 0.6667, 0.1751], ["Ga", 0.8333, 1.0, 0.1751], ["Ga", 0.6667, 0.1667, 0.1751], ["Ga", 0.8333, 0.5, 0.1751], ["Ga", 0.0, 0.8333, 0.1751], ["Ga", 1.0, 0.3333, 0.1751], ["N", 0.0, 0.5, 0.1895], ["N", 0.1667, 0.8333, 0.1895], ["N", 0.0, 0.0, 0.1895], ["N", 0.1667, 0.3333, 0.1895], ["N", 0.3333, 0.6667, 0.1895], ["N", 0.3333, 0.1667, 0.1895], ["N", 0.5, 0.5, 0.1895], ["N", 0.6667, 0.8333, 0.1895], ["N", 0.5, 0.0, 0.1895], ["N", 0.6667, 0.3333, 0.1895], ["N", 0.8333, 0.6667, 0.1895], ["N", 0.8333, 0.1667, 0.1895], ["Ga", 0.0, 0.5, 0.2335], ["Ga", 0.1667, 0.8333, 0.2335], ["Ga", 0.0, 0.0, 0.2335], ["Ga", 0.1667, 0.3333, 0.2335], ["Ga", 0.3333, 0.6667, 0.2335], ["Ga", 0.3333, 0.1667, 0.2335], ["Ga", 0.5, 0.5, 0.2335], ["Ga", 0.6667, 0.8333, 0.2335], ["Ga", 0.5, 0.0, 0.2335], ["Ga", 0.6667, 0.3333, 0.2335], ["Ga", 0.8333, 0.6667, 0.2335], ["Ga", 0.8333, 0.1667, 0.2335], ["N", 0.1667, 0.6667, 0.2479], ["N", 0.3333, 1.0, 0.2479], ["N", 0.1667, 0.1667, 0.2479], ["N", 0.3333, 0.5, 0.2479], ["N", 0.5, 0.8333, 0.2479], ["N", 0.5, 0.3333, 0.2479], ["N", 0.6667, 0.6667, 0.2479], ["N", 0.8333, 1.0, 0.2479], ["N", 0.6667, 0.1667, 0.2479], ["N", 0.8333, 0.5, 0.2479], ["N", 0.0, 0.8333, 0.2479], ["N", 1.0, 0.3333, 0.2479], ["H", 0.3333, 1.0, 0.2708], ["H", 0.1667, 0.1667, 0.2708], ["H", 0.3333, 0.5, 0.2708], ["H", 0.5, 0.8333, 0.2708], ["H", 0.6667, 0.6667, 0.2708], ["H", 0.6667, 0.1667, 0.2708], ["H", 0.8333, 0.5, 0.2708], ["H", 0.0, 0.8333, 0.2708], ["H", 1.0, 0.3333, 0.2708], ["O", 0.8101, 0.1208, 0.9618], ["O", 0.8444, 0.7012, 0.669], ["O", 0.0325, 0.0925, 0.7987], ["O", 0.449, 0.6443, 0.7285], ["O", 0.0202, 0.54, 0.7881], ["O", 0.1007, 0.4529, 0.8955], ["O", 0.3503, 0.6578, 0.9591], ["Nb", 0.5469, 0.2534, 0.7654], ["Hf", 0.6528, 0.3845, 0.8693], ["O", 0.3292, 0.6834, 0.6737], ["Nb", 0.0842, 0.2814, 0.8029], ["O", 0.3224, 0.6027, 0.8337], ["Nb", 0.9131, 0.4117, 0.7598], ["O", 0.0494, 0.9953, 0.959], ["O", 0.4301, 0.2688, 0.7945], ["O", 0.62, 0.2823, 0.6712], ["O", 0.239, 0.0183, 0.7337], ["O", 0.54, 0.5656, 0.7888], ["O", 0.733, 0.7019, 0.724], ["O", 0.823, 0.7632, 0.7869], ["O", 0.719, 0.3063, 0.7795], ["Hf", 0.6534, 0.1407, 0.6977], ["O", 0.0583, 0.8171, 0.7715], ["Nb", 0.6761, 0.65, 0.8185], ["O", 0.6609, 0.3716, 0.9602], ["O", 0.873, 0.6986, 0.9583], ["O", 0.7243, 0.528, 0.8365], ["O", 0.0654, 0.764, 0.8335], ["Nb", 0.8245, 0.8266, 0.6913], ["O", 0.9345, 0.2714, 0.7803], ["Nb", 0.3173, 0.1781, 0.8314], ["O", 0.4619, 0.3171, 0.8534], ["O", 0.8241, 0.2801, 0.7228], ["O", 0.7228, 0.1196, 0.9039], ["O", 0.534, 0.1911, 0.7232], ["O", 0.1588, 0.8071, 0.6694], ["O", 0.2579, 0.3141, 0.8992], ["Nb", 0.4825, 0.0293, 0.9174], ["O", 0.5449, 0.4086, 0.7412], ["Hf", 0.1621, 0.6441, 0.8209], ["Hf", 0.4957, 0.6818, 0.9333], ["O", 0.8343, 0.1904, 0.6716], ["O", 0.2347, 0.0171, 0.7993], ["O", 0.0186, 0.6974, 0.7196], ["O", 0.0804, 0.4097, 0.8337], ["O", 0.0535, 0.6966, 0.9081], ["O", 0.3446, 0.0486, 0.8531], ["O", 0.5095, 0.9646, 0.8768], ["O", 0.1067, 0.0186, 0.85], ["O", 0.231, 0.3895, 0.7772], ["O", 0.6102, 0.9607, 0.7222], ["Nb", 0.9175, 0.9664, 0.873], ["O", 0.3404, 0.2165, 0.9551], ["O", 0.0375, 0.9141, 0.9003], ["O", 0.3057, 0.1628, 0.6741], ["Nb", 0.9904, 0.506, 0.9159], ["O", 0.7506, 0.8654, 0.8952], ["Hf", 0.4086, 0.4743, 0.7528], ["Nb", 0.0347, 0.8233, 0.9393], ["O", 0.132, 0.3258, 0.671], ["O", 0.0716, 0.4749, 0.7278], ["O", 0.547, 0.885, 0.9254], ["O", 0.2747, 0.7769, 0.7895], ["O", 0.8848, 0.1062, 0.8562], ["O", 0.2215, 0.2882, 0.8368], ["O", 0.4602, 0.0551, 0.7726], ["Nb", 0.1392, 0.675, 0.6966], ["O", 0.8496, 0.8358, 0.8409], ["O", 0.8225, 0.4256, 0.8969], ["O", 0.0205, 0.1838, 0.721], ["O", 0.9566, 0.0941, 0.9133], ["O", 0.665, 0.8288, 0.6737], ["Nb", 0.7631, 0.0041, 0.9294], ["O", 0.6162, 0.9353, 0.8322], ["O", 0.6018, 0.4831, 0.9037], ["O", 0.9923, 0.9964, 0.6719], ["Hf", 0.477, 0.3206, 0.6973], ["O", 0.9661, 0.9094, 0.724], ["Nb", 0.8852, 0.718, 0.7483], ["O", 0.6897, 0.8275, 0.9573], ["Hf", 0.1797, 0.8822, 0.8702], ["O", 0.5798, 0.6805, 0.8469], ["O", 0.5319, 0.2224, 0.9074], ["Hf", 0.1466, 0.1012, 0.7081], ["O", 0.6827, 0.2379, 0.8473], ["Hf", 0.0172, 0.9022, 0.809], ["Nb", 0.5258, 0.3619, 0.9355], ["O", 0.8245, 0.5309, 0.7519], ["O", 0.1392, 0.3147, 0.9603], ["Hf", 0.1537, 0.194, 0.9327], ["O", 0.3085, 0.7983, 0.7241], ["O", 0.4976, 0.0478, 0.9592], ["O", 0.0244, 0.5067, 0.6722], ["O", 0.2632, 0.7593, 0.8606], ["Hf", 0.4576, 0.7685, 0.8576], ["Nb", 0.0007, 0.3133, 0.6997], ["Nb", 0.2721, 0.9235, 0.7661], ["O", 0.504, 0.5142, 0.957], ["Hf", 0.2378, 0.4397, 0.8672], ["O", 0.9858, 0.4864, 0.9574], ["Nb", 0.6956, 0.0852, 0.8581], ["Nb", 0.4668, 0.7984, 0.7061], ["O", 0.5111, 0.9753, 0.6722], ["O", 0.3026, 0.2999, 0.7222], ["O", 0.4025, 0.6232, 0.8923], ["O", 0.5138, 0.4776, 0.672], ["O", 0.2952, 0.9454, 0.9114], ["O", 0.1718, 0.8267, 0.9625]]}, "definitions": "The barrier for holes is the channel's valence edge less the insulator's, and that for electrons is the insulator's conduction edge less the channel's. By our own rule, the glass's valence edge passes over one filled level for every 20 anions, which in oxides usually puts it 0.2 to 0.7 eV under the highest, and with nitrogen can put it further. Its conduction edge passes over up to as many empty levels that are spread over fewer than ten atoms.", "run_times": ["r²SCAN and HSE06 on the channel's crystal (4 atoms): 11 s on 16 vCPUs (Intel Xeon).", "melt, quench and vibrations of the glass with PET-MAD, 6 runs (99 atoms): 2,102 to 2,988 s each on 4 vCPUs (AMD EPYC).", "r²SCAN relaxation of the glass in the DFT code, 6 runs (99 atoms): 211 to 707 s each on 16 vCPUs (AMD EPYC, Intel Xeon).", "levels of the glass in the DFT code, once with HSE06 and twice with dielectric-dependent PBE0, 6 runs (99 atoms): 361 to 695 s each on 16 vCPUs (AMD EPYC, Intel Xeon).", "melt and quench of the insulator on the channel with PET-MAD, 10 runs (276 atoms): 835 to 1,958 s each on 16 vCPUs (AMD EPYC, Intel Xeon).", "r²SCAN relaxation of the stack in the DFT code, 10 runs (366 atoms): 348 to 1,530 s each on 16 vCPUs (AMD EPYC, Intel Xeon)."]}